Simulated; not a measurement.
{"formula": "SrCaSe2", "space_group": "P4/nmm", "property": "point defect", "of": {"defect": "interstitial Sr"}, "method": {"name": "r²SCAN+rVV10 supercell at one k-point, searched from several starting structures in PBEsol, corrected for its size, and set against HSE06's band edges", "program": "VASP 6.6.1, with our DFT code for the band edges and the permittivity, and pydefect 0.10.1 for the correction"}, "notes": ["Charges from +2 to 0 were calculated, in a supercell of 48 atoms whose images lie 9.6 Å apart. There, at one mean-value k-point, away from Γ, VASP relaxed eleven defect structures with PBEsol, and then, with r²SCAN+rVV10, the best at each charge that the defect held. A relaxation stops, often at its first step in the second functional, once it is predicted to gain under 4 meV more in the first or 8 meV in the second, and that gain is counted. One that runs out of steps may have up to 50 meV left. The size correction (after Kumagai and Oba) uses a static permittivity of 10.7 to 11.3 by axis.", "Only its likeliest places were calculated, so a lower one may have been missed. Only the nearest neighbours are listed, so longer bonds may be left out. HSE06 often makes so wide a gap too narrow, by a few tenths of an eV or, in the widest, by over 2 eV, so levels may lie further from one edge or both than is given, and one just inside the true gap may be missed. The edges' error also passes into the formation energies of charged states, and of those with a shallow or localised carrier.", "The remaining notes are on the crystal's structure and ground state.", "The gap in r²SCAN+rVV10 is typically 20 to 30% too narrow, by our tests."], "caution": "Some of these results are doubtful; see the notes after them.", "structure": {"origin_choice": 2, "cell": {"a": 4.31, "c": 12.135}, "sites": [["Sr", "2c", 0.25, 0.25, 0.1284], ["Ca", "2c", 0.25, 0.25, 0.6216], ["Se", "2c", 0.25, 0.25, 0.3809], ["Se", "2c", 0.25, 0.25, 0.8688]], "relaxed_in": "r²SCAN+rVV10", "starting_structure": "a calculated one from the Open Quantum Materials Database"}, "values": {"host_band_gap_eV": 2.99, "stable_charges": [2, 1, 0], "further_charges_may_be_stable": true, "transition_levels": [{"charges": "+2/+1", "above_valence_band_eV": 2.89, "below_conduction_band_eV": 0.1}, {"charges": "+1/0", "above_valence_band_eV": null, "below_conduction_band_eV": null}], "formation_energy_with_fermi_level_at_valence_band_top_eV": {"+2": -1.75, "+1": 1.14, "0": null}, "formation_energy_with_fermi_level_in_mid_gap_eV": 1.24, "growth_for_these_energies": {"favours_the_defect": "most", "chemical_potentials_from_elements_at_0_K_eV": {"Sr": -0.1}, "in_equilibrium_with": ["the phases into which the crystal would decompose, in its place", "elemental Ca", "solid CaSe from the Materials Project", "solid SrSe from the Materials Project"]}, "opposite_growth": {"chemical_potentials_from_elements_at_0_K_eV": {"Sr": -4.78}, "in_equilibrium_with": ["the phases into which the crystal would decompose, in its place", "elemental Se", "solid SrSe from the Materials Project"], "adds_to_formation_energy_eV": 4.67}, "unpaired_electrons": {"+2": 0, "+1": 1}}, "ground_state": {"method": "r²SCAN+rVV10", "program": "our DFT code", "energy_above_hull_meV_per_atom": 20, "magnetic_order": "none"}, "notes_on_the_results": {"notes": ["Aligned by the mean electrostatic potential, HSE06's valence-band top lies 0.30 eV below r²SCAN+rVV10's, and its conduction-band bottom 0.19 eV above r²SCAN+rVV10's, whose gap is 2.50 eV with the supercell's settings. Unless it is said below, a deep level stays put while those edges move, so its depth changes by that edge's shift.", "The level (+1/0) isn't given: a further electron may well be held like the one before it, but this method can't show how deeply. It isn't known whether the defect can turn negative. At a charge of +1 the electron has a wide orbital made of the band's own states, so that electron's energy is counted from the conduction-band bottom, and moves with it from r²SCAN to HSE06.", "At a charge of +2, it has 6 Se at 2.93 to 3.40 Å and 1 Ca at 3.09 Å, and one Ca atom has moved 2.7 Å away from it. At a charge of +1, with one unpaired electron and 46% of the atoms' spin on four Ca and one Sr, it has 6 Se at 2.94 to 3.41 Å and 1 Ca at 3.06 Å, and one Ca atom has moved 2.7 Å away from it.", "These energies put the crystal 20 meV per atom above its competing phases of other formulas, which is within the functional's error, so it is taken as level with them, which narrows the chemical potentials' range or fixes them. From its element at 0 K, whatever else that would form, it costs 0.10 eV less.", "At charges of +2 and 0, three of the structures began with this Sr exchanged with a nearby Ca. Low-lying results were relaxed at neighbouring charges too. The promising ones were relaxed with r²SCAN+rVV10 too, and were to count only where they lay over 0.05 eV below the best other structure. In VASP's runs with r²SCAN+rVV10, those led to a lower structure than the rest of the search did, by 0.94 eV at +2 and 0.91 eV at +1. At +2 and +1 this Sr has taken the place of one Ca, and lies 0.40 Å from that site. So the defect is there really Sr on Ca's site, with an interstitial Ca 3.06 to 3.09 Å away. At +2 that Ca has 4 Se at 2.65 to 2.69 Å, 3 Ca at 3.08 Å and 1 Sr at 3.09 Å. No barrier between the forms was calculated, so a higher one may persist, with other levels. With a shallow or a trapped carrier, the defect keeps the form that it has at the charge which binds that carrier. The distortions that might trap a carrier at +2 were sought only on the Sr and the atoms nearest it, which needn't include the displaced Ca. Once this Sr has the site of one Ca, and that atom lies about 4.3 Å away or more, the two are taken as separate defects, and aren't counted here. In PBEsol such a pair lies below the structure that is counted, by about 0.2 eV at +2, with the Ca 5.0 Å away. So there, and perhaps at other charges, the defect is only metastable. Once it has parted, its energies, levels and stable charges would be those two defects', and not these.", "Where this defect's charge is +2, an atom has left its site, or a carrier lies some way off, so the defect has no clear centre. The size correction's point charge is then put at whichever of several places, among the defect's parts, makes the correction largest. One point charge describes so extended a defect only roughly, so that energy and its levels are less sure.", "These further numbers aren't settled. By r²SCAN+rVV10's own states, at +2, +1 and 0, (+1/0) lies 0.22 eV inside the conduction band. A carrier in a wide orbital is counted from its band edge there, and moves with it from r²SCAN to HSE06. The energy of so spread an electron depends on the cell. At its one k-point, the perfect crystal's lowest empty level lies 0.50 eV above the conduction-band bottom.", "These numbers aren't settled, and are only for information. With the Fermi level at the valence-band top, the formation energy came out at 4.09 eV or less at a charge of 0. A bound isn't a run's energy, but that of the next charge with a weakly bound carrier added.", "With the Fermi level less than 0.88 eV above the valence-band top its energy is below zero, so it would form until it had pushed the Fermi level back.", "The remaining notes are on the crystal's structure and ground state.", "Another structure of this formula, one from Alexandria in space group R-3m, lies 10 meV per atom below the crystal."], "on_the_method": {"known_error": "This sort of defect wasn't checked systematically, but donors' levels deeper than 0.1 eV were 0.4 eV from measured ones on average, and anion vacancies' 0.6 eV; formation energies were 0.5 eV off for Schottky and Frenkel pairs, nearly all in halides, and a like calculation of neutral oxygen vacancies was 0.8 eV off."}}, "run_times": {"this_property": ["Our DFT code, r²SCAN single point, 2 runs (8 atoms): 6 s (50 k-points) and 8 s (243 k-points) on 4 vCPUs (AMD EPYC).", "Our DFT code, r²SCAN single point with band energies, 4 runs (8 atoms): from 6 s (50 k-points, bands at 5 k-points) to 13 s (50 k-points, bands at 40 k-points) on 4 vCPUs (AMD EPYC), summing to 35 s.", "Our DFT code, HSE06 single point with band energies (8 atoms, 50 k-points, bands at 2 k-points): 43 s on 16 vCPUs (AMD EPYC).", "Our DFT code, r²SCAN DFPT Γ-point phonons, permittivity and Born charges with their ground state (8 atoms, 100 k-points, further k-points of its own for the field's response): 31 s on 16 vCPUs (AMD EPYC).", "pydefect, finite-size charge corrections, 11 runs: 2 to 4 s each on 4 vCPUs, summing to 30 s.", "Its runs, timed or not, include those on the perfect crystal, and any on an element, but not those behind its hull of competing phases."]}}